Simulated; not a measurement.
{"formula": "PuCo2Si2", "space_group": "I4/mmm", "property": "optical response and colour of a metal", "method": {"name": "r²SCAN", "program": "dft", "known_error": "In our tests on 21 metals, its reflectance near 633 nm missed the measured one by 4 percentage points in the median, but by 19 to 28 in copper, TiN and AuAl₂, and in an earlier test by 38 in VN."}, "notes": ["The spectrum is that of independent particles, without local fields or spin–orbit coupling. The free electrons' damping isn't calculated, but taken as 0.1 eV. The transitions between bands are smeared by 0.1 eV, and their lifetimes, which would smooth peaks and dips, are left out.", "A reflectance is a flat surface's at normal incidence, and the colour is that of its mirror reflection in daylight. They and ε are means over polarisations. The film is free-standing and has that mean ε, and the sunlight is AM1.5G. The sphere is far smaller than the wavelength, and a value for a range is a mean over photon energy.", "These are the figures of the magnetic order that is given, and can change much with that order. The plasma energy and colour can be far off if the moments are false. Correlation, which makes the electrons of a narrow f band heavier, is left out, so the real plasma energies are probably lower. r²SCAN misplaces the f levels of Pu, so the transitions from or to them are unreliable.", "The remaining notes are on the crystal's structure and ground state.", "A partly filled 5f shell has several states in r²SCAN, and a calculation can end in one that is up to 0.1 eV per atom above the lowest, with another gap and another ranking of the magnetic orders. In our tests, r²SCAN's volumes for metals with moments on plutonium ran from 6% too small to 10% too large.", "The ground state's moments on plutonium are the spins alone, without the orbital moments that spin–orbit coupling brings. The real moments on plutonium, and their order, may be quite different, and in many such metals they vanish.", "DFT can miss strong correlation in the 5f bands of plutonium, so the real states at the Fermi level may be quite different.", "r²SCAN can give a metal moments that are too large, or that the real one lacks, and can choose the wrong order."], "caution": "Some of these results are doubtful; see the notes after them.", "structure": {"cell": {"a": 3.834, "c": 9.977}, "sites": [["Pu", "2a", 0, 0, 0], ["Co", "4d", 0, 0.5, 0.25], ["Si", "4e", 0, 0, 0.3688]], "relaxed_in": "r²SCAN", "starting_structure": "a calculated one from the Materials Project"}, "values": {"unscreened_plasma_energy_of_free_electrons_eV": null, "polarisation_of_plasmon_and_onset": "none, as they are those of the mean ε", "lowest_plasmon_eV": null, "interband_onset_eV": null, "reflectance_percent": {"450 nm": 48, "550 nm": 49, "633 nm": 55, "650 nm": 55}, "permittivity_at_633_nm": {"ε1": 0.11, "ε2": 21}, "interband_ε2": {"0.5 eV": 22, "0.75 eV": 38, "1 eV": 45, "1.25 eV": 43, "1.5 eV": 31, "2 eV": 20, "3 eV": 10, "5 eV": 7.5}, "colour_CIELAB": {"L*": 76, "a*": 4, "b*": 3, "C*": 5}, "sunlight_absorbed_by_an_opaque_piece_percent": 45, "daylight_through_a_10_nm_film_percent": 27, "width_of_hyperbolic_range_eV": 0.0, "absorption_of_a_small_sphere_in_water_um2_per_um3": {"400 to 700 nm": 17, "700 to 1350 nm": 4.0}, "mean_interband_ε2_from_800_to_2500_nm": 37}, "ground_state": {"method": "r²SCAN", "program": "dft", "energy_above_hull_meV_per_atom": 0, "magnetic_order": "antiferromagnetic"}, "notes_on_the_results": {"notes": ["In this method it is a semimetal, whose few free carriers depend on how the Fermi level is smeared. Their plasma energy comes out about 0.9 eV (0.8 across c and 1.0 along c), which is too rough to count as a value, and the plasmon gets none either.", "Up to 8 eV, the mean ε₂ of the transitions between bands has a local peak of 45 at 1.0 eV. It is already over 1 at 0.3 eV, the lowest energy that is looked at, so no onset is given.", "At 633 nm, by axis, ε is 1.5 + 23i across c and −2.6 + 16i along c. Depending on the polarisation, it reflects 55% across c and 53% along c, a contrast of 2 points.", "Between 0.5 and 5 eV, a small sphere of it in water absorbs with its most prominent peak at 3.00 eV, where its cross-section for each volume is 28 μm² per μm³ and ε is −0.22 + 8.6i for the polarisation that absorbs most. By 5 eV that cross-section has risen further, to 45. The sphere's plasmon needs ε₁ near −3.5 and a small ε₂.", "From 1.44 eV to 2.14 eV, ε₁ is negative for one polarisation and positive for another, and that is the widest of several such stretches. But to count as hyperbolic it has to be larger in size than ε₂ in both, and no such range is 0.05 eV wide. Within that stretch it comes nearest at 1.68 eV, where ε is 6.2 + 24i across c and −10 + 27i along c.", "The remaining notes are on the crystal's structure and ground state.", "Learned potentials relaxed some other structures of this formula and put them higher, and DFT didn't calculate them, so one may still be lower."]}, "run_times": {"this_property": ["r²SCAN single point with independent-particle optics (10 atoms, 588 k-points, 90 empty bands, spin-polarised): 69 min on 4 vCPUs (AMD EPYC)."]}}